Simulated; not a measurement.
{"formula": "AlW3O8", "space_group": "P-1", "property": "band gap", "method": {"name": "HSE06, without phonons or spin–orbit coupling", "program": "dft", "known_error": "In our one test on a magnet of a 4d or 5d metal HSE06's gap was about 2 eV wider than the measured one, and in 44 magnetic insulators of 3d metals it missed by 0.7 eV on average."}, "notes": ["Those differ slightly, which adds to the error of any difference between the runs, and can by itself fail a check.", "Whether the gap is direct is judged in the zone of the magnetic cell, which is twice as large as the crystal's primitive cell and folds its bands.", "Spin–orbit coupling, which is left out, may change this gap.", "An atomic sphere holds only a third to three quarters of a 4d or 5d ion's spin.", "The remaining notes are on the crystal's structure and ground state.", "The gap in r²SCAN+U may be too narrow, but a U on Mo or W can also open a gap in a crystal that is really a metal.", "The magnetic orders were compared without spin–orbit coupling, which is strong on W, and can change which is lowest.", "r²SCAN+U can choose the wrong magnetic order, or give one to a crystal that really has none."], "caution": "Some of these results are doubtful; see the notes after them.", "values": {"band_gap_eV": 0.84, "gap_type": "indirect", "least_direct_gap_eV": 0.93, "band_gap_with_spin_orbit_eV": null, "sizes_of_the_largest_moments_within_atomic_spheres_μB": {"W": 0.54}}, "structure": {"cell": {"a": 5.045, "b": 5.528, "c": 9.22, "alpha": 91.32, "beta": 88.79, "gamma": 94.09}, "sites": [["Al", "2i", 0.2584, 0.1575, 0.2521], ["W", "2i", 0.2199, 0.6427, 0.0018], ["W", "2i", 0.2342, 0.6356, 0.4982], ["W", "2i", 0.2681, 0.1343, 0.7516], ["O", "2i", 0.0703, 0.8752, 0.6392], ["O", "2i", 0.0863, 0.8877, 0.135], ["O", "2i", 0.0987, 0.3632, 0.6293], ["O", "2i", 0.1072, 0.3688, 0.1297], ["O", "2i", 0.4091, 0.3628, 0.8894], ["O", "2i", 0.4122, 0.3816, 0.3859], ["O", "2i", 0.4022, 0.8929, 0.3612], ["O", "2i", 0.42, 0.8616, 0.8545]], "relaxed_in": "r²SCAN+U (U = 3 eV on W)", "starting_structure": "a calculated one from the Alexandria database"}, "ground_state": {"method": "r²SCAN+U", "program": "dft", "energy_above_hull_meV_per_atom": 55, "band_gap_eV": 1.2, "band_gap_with_spin_orbit_eV": 1.18, "magnetic_order": "antiferromagnetic"}, "notes_on_the_results": {"notes": ["HSE06 can hold up moments and open a false gap in a compound of a 4d or 5d metal that is really a metal, as many ruthenates and molybdates are.", "HSE06 with spin–orbit coupling isn't set up here for magnets. The change that the coupling makes in r²SCAN+U would leave a gap of 0.82 eV, but what it does to this partly filled shell there needn't hold in HSE06.", "The remaining notes are on the crystal's structure and ground state.", "A U works against bonds between atoms of Mo or W, and favours moments in their place: in our tests with r²SCAN, it removed the pairs of MoO₂'s measured structure, and took the real La₂Mo₂O₇ from 9 to 67 meV per atom above the hull. This crystal has such bonds, so its energy above the hull is probably too high. Here such atoms have moments and lie near enough to bond, so those moments, the structure and any gap may be false."]}, "run_times": {"this_property": ["HSE06 single point with band energies (48 atoms, 16 k-points, bands at 5 k-points, spin-polarised): 94 s on 32 vCPUs (AMD EPYC).", "PBEsol+U single point, 2 runs (48 atoms, 6 k-points, spin-polarised): 12 to 24 s each on 4 vCPUs (Intel Xeon 6975P-C).", "PBEsol+U search for the lowest filling of the orbitals (48 atoms, 6 k-points, spin-polarised, light settings): 4.4 min on 4 vCPUs (AMD EPYC 9R45).", "HSE06 single point with band energies (48 atoms, 16 k-points, bands at 5 k-points, spin-polarised): 8.7 min on 32 vCPUs (AMD EPYC).", "Together these used 5.8 vCPU-hours."]}}